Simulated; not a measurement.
{"film": "amorphous InGaZnO₄ of low density (5.53 g/cm³)", "defect": "an oxygen vacancy", "method": "Plane-wave PAW DFT in VASP 6.6.1, with the potentials In_d, Ga_d_GW, Zn, O and H, at 450 eV, in a periodic amorphous cell of about 72 metal atoms, made self-consistent at the one k-point (¼, ¼, ¼). Each run begins with a rough one in PBEsol, which in a charged cell gives a BRMIX warning, as it starts from neutral atoms. Every run is a single point at a structure that r²SCAN relaxed in our DFT code, in a cell that a learned potential had quenched. A defect's structure is a minimum from a search about one site. It needn't be the lowest there, nor its charge the stable one. The cell has one defect for about 100 O, and a uniform background cancels any charge. Its O are matched to the perfect film's by the least movement, which also names any vacant site, and a distance from the defect is from the nearest of that site and its H. r²SCAN and LAK are meta-GGAs, and HSE06 is a screened hybrid. A hyperfine coupling, as ESR or ENDOR sees it, is between the cell's one unpaired electron and a nucleus, with the atoms at rest, scalar relativity and no spin–orbit coupling. It has an isotropic (Fermi contact) part and a dipolar one, and its principal values include both. The core's polarisation is included for O, and left out for the metals. The nuclear g-factors are 5.586 for ¹H, −0.758 for ¹⁷O, 1.231 for ¹¹⁵In, 1.344 for ⁶⁹Ga and 0.350 for ⁶⁷Zn, from PySCF's table. An atom's spin is that within its own sphere, so the atoms' spins add up to less than one, and H's small sphere holds only about 37% of a neutral H atom's. The spread is the share of the atoms over which the spin lies, by the participation ratio of their spins' sizes. The pattern's standard deviation is that in field of all the ESR lines together, resolved splittings included, from the couplings of all the cell's In, Ga and H, taken as those isotopes, over all directions, at a g of 2 and in a much greater field. It isn't one line's width, and where one nucleus gives most of it, ESR may see separate lines. In, Ga and Zn count as bonded to O within 2.65, 2.35 and 2.5 Å, and to H within 2.45, 2.2 and 2.25, and H to O within 1.3.", "film's_making": "The film is modelled by 8 cubic, periodic and stoichiometric cells of 168 atoms, with no surface and no hydrogen of their own. A learned potential cooled each from a melt, at 10 K/ps from 1,900 to 700 K, in a swollen box that it then released, which left it less dense, with wider voids. r²SCAN relaxed the cells to zero pressure, though a cube keeps a shear stress of about 1 GPa, and aged them: it put a vacancy (neutral, and +2) or a proton at each O, or a hydride beside each metal atom, relaxed, undid that and relaxed again, and kept any form that was over 0.04 eV lower with no O–O or metal–metal bond. A wider search can still find lower ones. A sputtered or ALD film isn't made so, and its structure may differ.", "known_errors": "Such a form is almost never the stable one, and many sites have none. Of about 2,100, 99% lay over the mean of the two neighbouring charges in HSE06, and a neutral H atom by 1.7 to 3.2 eV. In eight small radicals in r²SCAN, each element's largest principal values were on average within 3% of those of PySCF with all electrons. In another, whose spin lies in a p orbital of O, r²SCAN's isotropic part there was 50% too large, and HSE06's 4%. At a Zn with spin in its d shell, the core's term that is left out can exceed the isotropic coupling. In six defects' cells in r²SCAN, four k-points moved the largest isotropic coupling by at most 3%, though in three the gap closed, so a larger cell, which wasn't tried, might not hold the electron so. LAK's and HSE06's values are at r²SCAN's structure, and would differ at their own. No second code has repeated a film.", "lab_check": "Against the largest principal values at ten nuclei, of interstitial Zn in ZnSe, H in CaF₂, muonium in MgO and the radicals ZnH, GaO and InO, HSE06's median miss was 5%, with eight within 30%, which passes our bars of 15% and three quarters. r²SCAN's was 5%, and LAK's 6%. But the only Ga and In among them, in GaO and InO, were 46 and 68% too small in HSE06, 30 and 44% in r²SCAN, and 10 and 12% in LAK. We found no measured coupling of a vacancy, or in a film.", "series": "Hyperfine couplings: oxygen vacancies in amorphous InGaZnO₄ of low density (5.53 g/cm³)", "cell": {"name": "cell 1, site 110", "atoms_with_no_defect": "In24 Ga24 Zn24 O96", "side_Å": 13.11, "film's_density_g/cm³": 5.53}, "charge": "+1", "metals_about_the_vacant_site_in_the_perfect_film": "GaZn2", "atoms_within_4_Å_of_the_defect_or_described_below,_by_their_numbers_in_this_cell,_xyz_in_Å": "the vacant site: 0.00 0.00 0.00; O 159: 0.59 -1.48 0.62; Ga 46: -0.22 -0.17 -1.81; Zn 70: 1.21 0.14 1.46; O 143: -1.79 -0.40 -0.82; Zn 53: -1.35 -1.64 0.70; O 132: 1.50 0.57 -1.67; O 107: 0.79 2.03 2.13; Zn 56: 2.63 1.70 -0.50; O 97: -0.09 -1.82 -2.63; O 88: 3.10 0.24 0.77; O 129: -1.03 1.12 -2.83; O 90: -1.97 -1.04 2.41; Zn 49: -2.71 1.27 -1.76; O 112: 0.91 -0.43 3.36; O 155: -1.96 -3.07 -0.47; O 89: -2.78 2.44 -0.34; In 21: 1.80 -3.14 0.92; Zn 52: -0.26 -3.45 -1.54; Ga 41: 2.63 -0.07 -2.99; Ga 33: -0.71 -1.31 3.70; O 75: 1.92 3.49 -0.29; In 8: -2.35 0.52 5.37; In 3: -5.28 -0.81 5.73; In 23: 0.84 -4.94 3.83; O 95: -0.68 1.56 4.61", "electrons": "one more than O²⁻, OH⁻, H⁻ and H₂ need", "spin's_spread": {"r²SCAN": 0.048, "LAK": 0.046, "HSE06": 0.041}, "atom_with_the_most_spin_in_its_sphere": {"r²SCAN": "Ga 33", "LAK": "Ga 33", "HSE06": "Ga 33"}, "nuclei,_which_are_any_H_and_the_atoms_with_the_most_spin_or_contact_density": [{"nucleus": "⁶⁹Ga of atom 33", "neighbours": "O at 1.82, 1.86 and 1.88 Å; nearest metal In at 2.97 Å", "from_the_defect_Å": 3.99, "in_the_perfect_film": "O at 1.80, 1.84, 1.84 and 1.90 Å; nearest metal Zn at 2.83 Å", "moved_from_there_Å": 0.76, "spin_in_s,_p_and_d": {"r²SCAN": "0.084 0.088 0.012", "LAK": "0.087 0.089 0.011", "HSE06": "0.088 0.092 0.015"}, "isotropic_coupling_MHz": {"r²SCAN": 1633, "LAK": 1692, "HSE06": 1679}, "principal_values_MHz": {"r²SCAN": [1572, 1577, 1750], "LAK": [1626, 1630, 1820], "HSE06": [1615, 1620, 1803]}}, {"nucleus": "¹⁷O of atom 95", "neighbours_(and_how_many_O_each_metal_has)": "Zn at 2.03 Å (4 O), In at 2.12 Å (5 O), Zn at 2.15 Å (5 O), In at 2.16 Å (6 O)", "from_the_defect_Å": 4.91, "in_the_perfect_film": "Zn at 1.98 Å (4 O), In at 2.11 Å (6 O), In at 2.13 Å (6 O), Zn at 2.19 Å (5 O)", "moved_from_there_Å": 0.2, "spin_in_s,_p_and_d": {"r²SCAN": "0.008 0.082 0.000", "LAK": "0.008 0.083 0.000", "HSE06": "0.009 0.081 0.000"}, "isotropic_coupling_MHz": {"r²SCAN": -67, "LAK": -69, "HSE06": -71}, "principal_values_MHz": {"r²SCAN": [-51, -51, -98], "LAK": [-54, -55, -99], "HSE06": [-55, -55, -103]}}, {"nucleus": "¹⁷O of atom 90", "neighbours_(and_how_many_O_each_metal_has)": "Ga at 1.82 Å (3 O), Zn at 1.91 Å (4 O), Zn at 1.91 Å (4 O)", "from_the_defect_Å": 3.28, "in_the_perfect_film": "Ga at 1.80 Å (4 O), Zn at 2.06 Å (4 O), In at 2.17 Å (6 O)", "moved_from_there_Å": 0.65, "spin_in_s,_p_and_d": {"r²SCAN": "0.008 0.060 0.000", "LAK": "0.008 0.064 0.000", "HSE06": "0.009 0.059 0.000"}, "isotropic_coupling_MHz": {"r²SCAN": -74, "LAK": -78, "HSE06": -75}, "principal_values_MHz": {"r²SCAN": [-62, -62, -99], "LAK": [-66, -66, -101], "HSE06": [-62, -63, -100]}}, {"nucleus": "¹¹⁵In of atom 8", "neighbours": "O at 2.12, 2.16, 2.18, 2.22 and 2.33 Å; nearest metal Ga at 2.97 Å", "from_the_defect_Å": 5.89, "in_the_perfect_film": "O at 2.13, 2.15, 2.17, 2.25, 2.29 and 2.46 Å; nearest metal Zn at 3.02 Å", "moved_from_there_Å": 0.78, "spin_in_s,_p_and_d": {"r²SCAN": "0.021 0.021 0.013", "LAK": "0.021 0.023 0.012", "HSE06": "0.027 0.024 0.014"}, "isotropic_coupling_MHz": {"r²SCAN": 652, "LAK": 600, "HSE06": 729}, "principal_values_MHz": {"r²SCAN": [621, 624, 712], "LAK": [566, 567, 666], "HSE06": [694, 695, 798]}}, {"nucleus": "¹¹⁵In of atom 3", "neighbours": "O at 2.05, 2.07, 2.18, 2.19 and 2.32 Å; nearest metal Ga at 3.22 Å", "from_the_defect_Å": 7.83, "in_the_perfect_film": "O at 2.06, 2.07, 2.15, 2.19 and 2.32 Å; nearest metal Ga at 3.13 Å", "moved_from_there_Å": 0.05, "spin_in_s,_p_and_d": {"r²SCAN": "0.006 0.002 0.000", "LAK": "0.006 0.002 0.000", "HSE06": "0.006 0.002 0.000"}, "isotropic_coupling_MHz": {"r²SCAN": 177, "LAK": 153, "HSE06": 156}, "principal_values_MHz": {"r²SCAN": [174, 174, 183], "LAK": [150, 150, 159], "HSE06": [153, 153, 162]}}, {"nucleus": "¹¹⁵In of atom 23", "neighbours": "O at 2.08, 2.09, 2.12, 2.14 and 2.19 Å; nearest metal Zn at 3.08 Å", "from_the_defect_Å": 6.31, "in_the_perfect_film": "O at 2.08, 2.09, 2.13, 2.14 and 2.17 Å; nearest metal Zn at 3.08 Å", "moved_from_there_Å": 0.2, "spin_in_s,_p_and_d": {"r²SCAN": "0.003 0.003 0.001", "LAK": "0.003 0.003 0.001", "HSE06": "0.003 0.003 0.001"}, "isotropic_coupling_MHz": {"r²SCAN": 86.5, "LAK": 69.2, "HSE06": 75.1}, "principal_values_MHz": {"r²SCAN": [82.7, 83.4, 93.5], "LAK": [65.5, 65.9, 76.2], "HSE06": [71.3, 71.7, 82.2]}}], "ESR_pattern's_standard_deviation_mT": {"whole": {"r²SCAN": 95.9, "LAK": 93.3, "HSE06": 102.3}, "without_the_nucleus_that_adds_most": {"r²SCAN": 68.6, "LAK": 64.2, "HSE06": 69.6}}, "run_times": ["r²SCAN single point with spin, and hyperfine couplings, in VASP (167 atoms): 2,518 s on 16 vCPUs (AMD EPYC).", "LAK single point with spin, and hyperfine couplings, in VASP (167 atoms): 3,102 s on 16 vCPUs (Intel Xeon).", "HSE06 single point with spin, and hyperfine couplings, in VASP (167 atoms): 3,791 s on 32 vCPUs (Intel Xeon)."]}